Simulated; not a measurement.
{"formula": "Bi4V2O11", "space_group": "P-1", "property": "electronic permittivity and Born charges", "method": {"name": "HSE06 perturbation theory, with the ions held, on the structure from r²SCAN", "program": "dft", "known_error": "In our tests of HSE06 on 19 crystals without moments, the electronic permittivity was typically 2% from the measured one, and at worst 35% too low."}, "notes": ["Those differ slightly, which adds to the error of any difference between the runs, and can by itself fail a check.", "The indices and the reflectance, at normal incidence, hold well below the gap and above the vibrations, and the polarisability is by Clausius and Mossotti's relation. A single permittivity is a mean over directions, and the single index and the reflectance follow from the mean electronic permittivity. The principal indices are listed lowest first, and the birefringence is their spread.", "Tensors have x along a and y in the plane of a and b, and a Born tensor is that of the atom at its site's listed position, with a row for each direction of the field. An element's sites are numbered in the structure's order.", "The structure's stability wasn't tested in HSE06.", "The values leave out spin–orbit coupling."], "caution": "Some of these results are doubtful; see the notes after them.", "structure": {"cell": {"a": 5.675, "b": 5.665, "c": 8.167, "alpha": 72.41, "beta": 86.84, "gamma": 85.68}, "sites": [["Bi", "2i", 0.2508, 0.4685, 0.6642], ["Bi", "2i", 0.2617, 0.085, 0.346], ["V", "2i", 0.2283, 0.7528, 0.0264], ["O", "1a", 0, 0, 0], ["O", "2i", 0.0168, 0.7629, 0.4939], ["O", "2i", 0.1142, 0.4876, 0.1516], ["O", "2i", 0.3386, 0.7291, 0.8324], ["O", "2i", 0.4376, 0.8053, 0.1438], ["O", "2i", 0.4877, 0.2574, 0.4879]], "relaxed_in": "r²SCAN", "starting_structure": "a calculated one from the Alexandria database"}, "values": {"electronic_permittivity": 5.22, "refractive_index": 2.28, "principal_refractive_indices": [2.266, 2.271, 2.317], "birefringence": 0.051, "reflectance_below_the_gap": 0.153, "electronic_polarisability_Å3_per_formula_unit": 34.8, "electronic_permittivity_tensor": [[5.18, -0.02, -0.08], [-0.02, 5.17, 0.05], [-0.08, 0.05, 5.31]], "born_charges_e": [{"site": "Bi1", "mean": 4.92, "tensor": [[5.29, -0.78, 0.14], [-0.01, 4.62, 0.37], [0.16, 0.8, 4.84]]}, {"site": "Bi2", "mean": 4.67, "tensor": [[4.58, 0.16, -0.4], [-0.3, 5.21, -0.39], [-0.53, -0.6, 4.23]]}, {"site": "V", "mean": 4.9, "tensor": [[4.52, 0.22, -0.2], [-0.09, 4.7, 0.25], [0.15, -0.4, 5.48]]}, {"site": "O1", "mean": -2.64, "tensor": [[-3.02, 2.37, -0.53], [2.64, -3.89, 0.61], [-0.9, 0.95, -1.02]]}, {"site": "O2", "mean": -2.9, "tensor": [[-3.28, 0.38, 0.18], [-0.08, -2.96, 0.3], [0.13, 0.44, -2.45]]}, {"site": "O3", "mean": -2.44, "tensor": [[-2.05, -0.51, 1.2], [-0.41, -2.68, 1.61], [0.96, 1.83, -2.58]]}, {"site": "O4", "mean": -2.65, "tensor": [[-1.6, 0.02, 0.92], [-0.03, -1.98, -1.47], [1.02, -1.74, -4.38]]}, {"site": "O5", "mean": -2.23, "tensor": [[-2.78, -0.27, -1.58], [-0.35, -1.76, -0.76], [-1.64, -0.6, -2.16]]}, {"site": "O6", "mean": -2.95, "tensor": [[-3.17, -0.41, 0.01], [-0.04, -3.21, -0.21], [0.19, -0.2, -2.47]]}]}, "measured": ["Measured on Bi2VO5.5 (alloy): refractive index 2.4 (film, at 532 nm).", "Measured on Bi2VO5.5 (alloy): refractive index 2.42 (visible range, exact wavelength not stated; sol-gel film annealed at 650 C, spectroscopic ellipsometry)."], "ground_state": {"method": "r²SCAN", "program": "dft", "energy_above_hull_meV_per_atom": 11, "magnetic_order": "none"}, "notes_on_the_results": {"notes": ["The field's k-mesh was a little too coarse. So HSE06's response is corrected by two thirds of the change that r²SCAN shows from that mesh to a converged one, since HSE06's electronic permittivity changed by about that share in our tests. Uncorrected, the mean electronic permittivity is 5.17.", "The remaining notes are on the crystal's structure and ground state.", "Such an estimate is often off by about 10 meV per atom. The estimate rests on a structure that a learned potential relaxed, and DFT didn't.", "Another structure of this formula, one from the Materials Project in space group P2_1/c, lies 5 meV per atom below the crystal.", "Without spin–orbit coupling, a wide gap in r²SCAN of an oxide of Bi is typically within about 10% of the measured edge of absorption."]}, "run_times": {"this_property": ["HSE06 single point (17 atoms, 18 k-points): 18 s on 16 vCPUs (AMD EPYC).", "HSE06 DFPT permittivity and Born charges with their ground state (17 atoms, 18 k-points): 12 min on 16 vCPUs (AMD EPYC).", "r²SCAN DFPT permittivity and Born charges with their ground state (17 atoms, 18 k-points): 57 s on 16 vCPUs (AMD EPYC).", "r²SCAN DFPT permittivity and Born charges with their ground state (17 atoms, 72 k-points, further k-points of its own for the field's response): 49 s on 16 vCPUs (AMD EPYC).", "Together these used 3.7 vCPU-hours."]}}